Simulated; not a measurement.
{"formula": "VPd6Sb", "space_group": "P4/mmm", "property": "orbital make-up of the electronic states", "method": {"name": "r²SCAN, with Löwdin's projections of the states", "program": "our DFT code", "known_error": "In our tests on 61 crystals, our DFT code and VASP agreed within 0.05 eV on a centre and 1 point on a share nine times in ten, but another choice of orbitals often changes a share by 10 to 60% of itself, and typically moves a centre by 0.1 eV, or by 0.3 for an early metal's d and 0.7 for a metal's p."}, "notes": ["Our DFT code projects the states on free atoms' orbitals, made orthogonal by Löwdin's method, and our own script averages over energy, so counts and shares are approximate.", "A shell's centre is the mean energy of the middle 80% of its filled states, over all its element's atoms, and its marks are the means around their 10% and 90% points. Its count includes its share of the bonds, so a formally empty shell has one too.", "Energies are from the Fermi level, and states are counted down to −12 eV, or −17 for V 3d, Sb 5s and Sb 5p. A shell may have gaps between its marks, so its centre is a mean and needn't be a level. Weight in a distant band can pull a mark far out, and the centre too.", "Densities of states are of both spins, and are converged to about 5%, except beside narrow peaks and in dips. Those at the Fermi level are averaged over about 0.1 eV, so beside a steep edge they take in its tail.", "The rest of the states lies in shells that aren't named, such as most elements' outer s, or in no orbital, as between the atoms. Most metals' empty p shells aren't projected on, so their neighbours' counts and shares take in part of that weight.", "These states are calculated without spin–orbit coupling, which would split Sb 5p.", "The remaining notes are on the crystal's structure and ground state.", "r²SCAN can give a metal moments that are too large, or that the real one lacks, and can choose the wrong order."], "values": {"filled_shells": {"V 3d": {"electrons_per_atom": 3.6, "centre_eV": -1.9, "lower_mark_eV": -4.6, "upper_mark_eV": -0.2}, "Pd 4d": {"electrons_per_atom": 9.3, "centre_eV": -3.08, "lower_mark_eV": -5.0, "upper_mark_eV": -1.1}, "Sb 5s": {"electrons_per_atom": 1.6, "centre_eV": -9.98, "lower_mark_eV": -11.7, "upper_mark_eV": -1.8}, "Sb 5p": {"electrons_per_atom": 3.1, "centre_eV": -4.88, "lower_mark_eV": -6.6, "upper_mark_eV": -1.1}}, "states_at_the_fermi_level_per_eV_per_atom": 0.57, "mean_states_per_eV_per_atom_in_ranges_from_the_fermi_level": {"−1.5 to 0 eV": 0.89, "−0.3 to 0 eV": 0.57, "0 to 0.3 eV": 0.63, "0 to 1.5 eV": 0.58}, "shares_at_the_fermi_level_percent": {"Pd 4d": 40, "V 3d": 38, "Sb 5p": 13, "the rest": 9}, "states_at_the_fermi_level_per_eV_per_atom_of_its_element": {"V 3d": 1.74, "Pd 4d": 0.31, "Sb 5s": 0.018, "Sb 5p": 0.58}}, "structure": {"cell": {"a": 3.954, "c": 7.893}, "sites": [["V", "1a", 0, 0, 0], ["Pd", "1c", 0.5, 0.5, 0], ["Pd", "1d", 0.5, 0.5, 0.5], ["Pd", "4i", 0, 0.5, 0.24], ["Sb", "1b", 0, 0, 0.5]], "relaxed_in": "r²SCAN", "starting_structure": "a calculated one from the Alexandria database"}, "ground_state": {"method": "r²SCAN", "program": "our DFT code", "energy_above_hull_meV_per_atom": 27, "magnetic_order": "antiferromagnetic"}, "notes_on_the_results": {"notes": ["Within 1.5 eV of the Fermi level the density of states, per eV and atom and averaged over about 0.1 eV, is highest (1.42) at the lower end of that range. Within 1.5 eV of the Fermi level it is lowest (0.43) at +1.10 eV."]}, "run_times": {"this_property": ["Our DFT code, r²SCAN single point with density of states, 2 runs (16 atoms, 1,296-point k-mesh for the density of states, spin-polarised): 93 s (245 k-points) and 3.0 min (700 k-points) on 16 vCPUs (AMD EPYC)."]}}